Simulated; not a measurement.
{"formula": "Ag2InAsS4", "space_group": "P1", "property": "Bader charges", "method": {"name": "r²SCAN, with Bader's analysis of the density", "program": "our DFT code", "known_error": "In our tests on over 100 crystals, our DFT code's and VASP's mean charges of an element differed by 0.01 e in the median, and by about 0.3 e at most, in perchlorates, where our DFT code's match a calculation with all the electrons."}, "notes": ["Sites are numbered by element in the order of the structure's list, and are given only where an element's atoms differ by 0.05 e or more.", "A Bader charge is not an oxidation state: in a salt it's usually smaller, and in an alloy it also counts how the atoms share the space.", "Our own script averages the atoms' charges, and gives any maximum of the density on a bond between two like atoms of a non-metal or metalloid to those atoms.", "The remaining notes are on the crystal's structure and ground state.", "r²SCAN puts Cu's and Ag's filled d levels too high, so such a compound's gap is typically 0.6 to 1.1 eV too narrow, and can close."], "caution": "The crystal's structure or ground state is in some doubt; see the notes after the results.", "values": {"mean_charges_e": {"Ag": 0.47, "In": 1.37, "As": 0.89, "S": -0.8}, "charges_of_unlike_sites_e": {"S1": -0.74, "S2": -0.84, "S3": -0.81, "S4": -0.81}, "mean_basin_volumes_Å3": {"Ag": 19.8, "In": 16.3, "As": 17.6, "S": 23.6}}, "structure": {"cell": {"a": 4.104, "b": 6.75, "c": 6.445, "alpha": 82.16, "beta": 72.65, "gamma": 92.71}, "sites": [["Ag", "1a", 0, 0, 0], ["Ag", "1a", 0.2006, 0.7935, 0.5744], ["In", "1a", 0.501, 0.4928, 0.0589], ["As", "1a", 0.7913, 0.2636, 0.5277], ["S", "1a", 0.2399, 0.1362, 0.2927], ["S", "1a", 0.5733, 0.8304, 0.8388], ["S", "1a", 0.8697, 0.5737, 0.3101], ["S", "1a", 1.0244, 0.3683, 0.7815]], "relaxed_in": "r²SCAN", "starting_structure": "a calculated one from the Alexandria database"}, "ground_state": {"method": "r²SCAN", "program": "our DFT code", "energy_above_hull_meV_per_atom": 67, "magnetic_order": "none"}, "notes_on_the_results": {"notes": ["The remaining notes are on the crystal's structure and ground state.", "The crystal's relaxation moved far from the starting structure."]}, "run_times": {"this_property": ["Our DFT code, r²SCAN single point with Bader charges (8 atoms, 264 k-points): 13 s on 16 vCPUs (AMD EPYC)."]}}